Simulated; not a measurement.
{"formula": "Zr2RhPd", "space_group": "Amm2", "property": "relaxed structure and formation energy", "method": {"name": "r²SCAN", "program": "dft", "known_error": "On alloys and other crystals with few anions or none in our tests, it missed measured formation enthalpies by 0.05 eV per atom and volumes by 1.5% on average. Its competing phases and elements may have used any of our builds. Put on one zero, their energies agreed within 0.13 meV per atom in nine of ten, but about one magnetic run in fifty ended in another state."}, "notes": ["A learned potential took the relaxation's first steps, and DFT finished it. No distortion of lower symmetry was looked for, except any that an order of spins or orbitals brings, so the crystal may be unstable against one.", "The hull is built from a list of measured and predicted phases of these elements, in the same method. Most of those were relaxed by a learned potential and then loosely by DFT, which in a few left the potential's cell as it was.", "In our tests the cohesive energies of 22 transition metals missed by 0.4 eV per atom on average, and a compound carries its elements' errors in proportion.", "The states at the Fermi level are averaged over about 0.1 eV.", "A label such as Zr1 counts that element's sites, in the structure's order.", "The formation energy is relative to ω-Zr (lower in r²SCAN than its usual form), fcc Rh and fcc Pd (ferromagnetic in r²SCAN, unlike the real metal; the moments lower that metal by about 10 meV per Pd atom)."], "values": {"formation_energy_eV_per_atom": -0.776, "energy_above_hull_meV_per_atom": 0, "cohesive_energy_eV_per_atom": 6.01, "band_gap_eV": 0.0, "states_at_fermi_level_per_eV_per_atom": 0.77, "unenhanced_sommerfeld_coefficient_mJ_per_K2_per_mol_of_atoms": 1.82, "density_g_per_cm3": 8.78, "volume_Å3_per_atom": 18.53, "magnetic_order": "none", "dimensions_of_bonding": 3, "is_polar": true, "nearest_neighbours_Å": {"Zr–Rh": 2.69, "Zr–Pd": 2.78}, "neighbours": {"Zr1": "3 Rh (1 at 2.69 and 2 at 2.95 Å), 4 Pd at 2.79 Å and 8 Zr (2 at 3.33, 4 at 3.52 and 2 at 3.63 Å)", "Zr2": "4 Rh at 2.78 Å, 3 Pd (1 at 2.78 and 2 at 2.88 Å) and 8 Zr (2 at 3.33, 4 at 3.52 and 2 at 3.63 Å)", "Rh": "7 Zr (1 at 2.69, 4 at 2.78 and 2 at 2.95 Å) and 2 Pd at 2.87 Å", "Pd": "7 Zr (1 at 2.78, 4 at 2.79 and 2 at 2.88 Å) and 2 Rh at 2.87 Å"}, "shortest_distances_of_other_pairs_Å": {"Rh–Rh": 3.33, "Pd–Pd": 3.33}, "lowest_mixture_of_other_formulas": [{"formula": "Zr4Rh3Pd", "space_group": "Pm", "share_of_atoms": 0.667, "formation_energy_eV_per_atom": -0.823, "structure_is_by_analogy": true}, {"formula": "ZrPd", "space_group": "Cmcm", "share_of_atoms": 0.333, "formation_energy_eV_per_atom": -0.68, "structure_is_from": "the Materials Project"}], "energy_above_that_mixture_meV_per_atom": 0}, "structure": {"cell": {"a": 4.34, "b": 3.33, "c": 10.258}, "sites": [["Zr", "2a", 0, 0, 0], ["Zr", "2b", 0.5, 0, 0.2833], ["Rh", "2a", 0, 0, 0.7376], ["Pd", "2b", 0.5, 0, 0.5542]], "relaxed_in": "r²SCAN", "before_relaxation": {"source": "a calculated one from the Open Quantum Materials Database", "space_group": "Amm2", "cell": {"a": 4.385, "b": 3.339, "c": 10.285}, "sites": [["Zr", "2a", 0, 0, 0], ["Zr", "2b", 0.5, 0, 0.2846], ["Rh", "2a", 0, 0, 0.7378], ["Pd", "2b", 0.5, 0, 0.5547]]}}, "notes_on_the_results": {"notes": ["Another structure of this formula, one built by analogy with a form of RhPdGe₂, in space group Pmc2_1, lies 1 meV per atom below the crystal, which counts as a tie, and has nearly the same volume.", "No lower state came from starting with parallel or opposed spins."]}, "run_times": {"relaxation_and_ground_state": ["The learned potential PET-MAD, first guess at the structure, which DFT may not use (4 atoms): 11 s on 4 vCPUs (AMD EPYC).", "r²SCAN single point, 11 runs: from 6 s (4 atoms, 432 k-points, light settings) to 34 s (8 atoms, 240 k-points, spin-polarised, light settings) on 4 vCPUs (AMD EPYC), summing to 3.0 min.", "r²SCAN relaxation (4 atoms, 480 k-points, 7 steps): 16 s on 4 vCPUs (AMD EPYC).", "r²SCAN relaxation (4 atoms, 3,000 k-points, 7 steps): 23 s on 16 vCPUs (AMD EPYC).", "r²SCAN single point with band energies (4 atoms, 576 k-points, bands at 490 k-points): 21 s on 4 vCPUs (AMD EPYC).", "Together these used 21 vCPU-minutes."]}}